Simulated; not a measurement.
{"formula": "SrCaGe", "space_group": "P-62m", "property": "band gap under pressure", "method": {"name": "r²SCAN, from cells of slightly less and more volume with the shape and atoms relaxed, at 0 K", "program": "dft", "known_error": "In our tests of r²SCAN on nine mostly stiff crystals without moments, the gap's dE/d ln V was on average 1.0 eV from the measured one and its dE/dP 7 meV per GPa, though a soft crystal's error per GPa can be many times that."}, "caution": "The crystal's structure or ground state is in some doubt; see the notes after the results.", "structure": {"cell": {"a": 8.093, "c": 4.858}, "sites": [["Sr", "3f", 0.4183, 0, 0], ["Ca", "3g", 0.7427, 0, 0.5], ["Ge", "1a", 0, 0, 0], ["Ge", "2d", "1/3", "2/3", 0.5]], "relaxed_in": "r²SCAN", "starting_structure": "a calculated one from the Open Quantum Materials Database"}, "values": {"gap_slope_with_pressure_meV_per_GPa": null, "gap_slope_with_log_volume_eV": null, "least_direct_gap_slope_with_log_volume_eV": null, "hydrostatic_bulk_modulus_GPa": 36.3}, "ground_state": {"method": "r²SCAN", "program": "dft", "energy_above_hull_meV_per_atom": 42, "band_gap_eV": 0.06, "magnetic_order": "none"}, "notes_on_the_results": {"notes": ["With 1% less and more volume (steps of 0.01 in ln V), and the shape and atoms relaxed, the pressure changes by +0.37 and −0.36 GPa, which is a bulk modulus of 36.3 GPa. Each 1% of volume changes a by 0.33% and c by 0.34%.", "The r²SCAN gap falls under 0.05 eV, which counts as none, when squeezed, so no slope is given. From the squeezed cell to the stretched one, the conduction bands begin 0.046, 0.058 and 0.070 eV above the top of the valence bands.", "The remaining notes are on the crystal's structure and ground state.", "The crystal lies 42 meV per atom above another structure of this formula, a measured one (COD 1528698) in space group Pnma.", "In r²SCAN, a gap as narrow as this crystal's is often half the real one, or less."]}, "run_times": {"this_property": ["r²SCAN relaxation in a fixed cell, 5 runs (9 atoms, 360 k-points): from 12 s (1 step) to 40 s (3 steps) on 16 vCPUs (Intel Xeon), summing to 1.7 min.", "r²SCAN single point with band energies, 2 runs (9 atoms, 200 k-points, bands at 88 k-points): 11 to 23 s each on 16 vCPUs (Intel Xeon).", "Together these used 36 vCPU-minutes."]}}